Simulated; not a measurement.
{"material": "amorphous Hf₀.₆Zr₀.₄O₂ on 4H-SiC", "family": "amorphous insulators on GaN and silicon carbide", "design": {"channel": "4H-SiC", "host": "Hf", "guest": "Zr", "share": 0.4, "nitrogen": 0}, "what": "one periodic stack of amorphous Hf₀.₆Zr₀.₄O₂ and 4H-SiC(0001), with two interfaces", "formula": "Hf18Zr12C120H24O72Si120", "method": "Quenched from the melt with the learned potential PET-MAD, and partly relaxed in r²SCAN with the channel's inner planes held. The barriers use this stack's line-up, HSE06 edges for the channel, and dielectric-dependent PBE0 edges for the vibrating glass. The channel is two mirrored halves, whose backs are capped with hydrogen and face each other across a gap.", "check_against_measurements": {"summary": "Barriers for holes were compared with 18 photoemission values from three groups, mostly of simple oxides on GaN. A change of insulator within one group's values was 0.63 eV off, against 1.03 eV for predicting no change, but among the metal oxides alone it was hardly better than predicting no change. Barriers for electrons failed the same check (1.6 eV off, no better than no change), and oxynitrides, the interface's own dipole and the other properties are unchecked.", "properties": {"barrier for holes": {"bar": "missed, with an error in a change of 0.63 eV, where 0.5 was allowed and predicting no change gives 1.03", "least_change_taken_as_resolved": "0.65 eV"}}, "failed": {"barrier for electrons": "an error in a change of 1.63 eV, against a bar of 0.50 and 1.60 for predicting no change"}}, "known_limit": "Against 12 measured cases on GaN and SiC, ten of this method's conduction edges were within about 0.8 eV, as often high as low. MgO's was about 3 eV too low, and that of an oxide of Al and Ti 1.5 eV too high. So a change in the barrier for electrons between insulators was no better than predicting none.", "caveats": ["By our own rule, a cell is partly crystallised if its cations' strongest Bragg peak is over half a perfect crystal's. Glassy ones have 0.15 to 0.4 of it, and some lie between.", "The hybrid's gaps of these glasses can miss those of real films by about 2 eV either way. Silica's is 9.9 eV against a measured 8.9 (Afanas'ev and Stesmans, 2000), and MgO's barriers on GaN are 2.3 eV for holes and 0.1 for electrons, against a measured 1.2 and 2.8 (Supardan and colleagues, 2019)."], "against_photoemission": "This very pair wasn't compared. In the check's HfO₂ on 4H-SiC, the insulator's conduction edge over the channel's valence edge is 0.23 eV above one group's measured value, and the barrier for holes is 0.57 eV above one group's measured value. This design may miss by another amount.", "quench_ps": 13.8, "partly_crystallised": false, "strongest_bragg_peak_of_the_cations": 0.325, "barriers_ev": {"electrons": 0.827, "holes": 1.833}, "r2scan_gap_at_one_k_point_ev": 2.25, "largest_force_left_ev_angstrom": 0.116, "structure_from_learned_potential": {"lattice_angstrom": [[9.228, 5.328, 0.0], [-9.228, 5.328, 0.0], [0.0, 0.0, 43.433]], "sites_fractional": [["Si", 0.0073, 0.5057, 0.6309], ["Si", 0.1688, 0.835, 0.6303], ["Si", 0.0067, 0.0041, 0.6309], ["Si", 0.1657, 0.3343, 0.6307], ["Si", 0.3377, 0.6727, 0.63], ["Si", 0.3375, 0.1747, 0.6309], ["Si", 0.5057, 0.5055, 0.6306], ["Si", 0.6686, 0.8373, 0.6301], ["Si", 0.5047, 0.0037, 0.6309], ["Si", 0.6675, 0.334, 0.631], ["Si", 0.8351, 0.6734, 0.6309], ["Si", 0.8354, 0.1731, 0.6313], ["C", 0.1701, 0.6707, 0.6156], ["C", 0.3359, 0.0046, 0.6178], ["C", 0.1699, 0.1705, 0.6161], ["C", 0.3355, 0.5019, 0.6176], ["C", 0.5033, 0.8378, 0.6157], ["C", 0.5039, 0.338, 0.6163], ["C", 0.6692, 0.6707, 0.6157], ["C", 0.8382, 0.0056, 0.6178], ["C", 0.6695, 0.1702, 0.616], ["C", 0.8362, 0.5038, 0.6183], ["C", 0.0029, 0.8365, 0.6162], ["C", 0.0017, 0.3369, 0.6163], ["Si", 0.167, 0.6673, 0.5726], ["Si", 0.3337, 0.0008, 0.5734], ["Si", 0.1671, 0.1672, 0.5728], ["Si", 0.3336, 0.5001, 0.5733], ["Si", 0.5005, 0.8342, 0.5727], ["Si", 0.5006, 0.334, 0.5729], ["Si", 0.6669, 0.6671, 0.5727], ["Si", 0.8343, 0.0012, 0.5734], ["Si", 0.6672, 0.1673, 0.5729], ["Si", 0.8337, 0.5005, 0.5736], ["Si", 0.0003, 0.8338, 0.5728], ["Si", 0.0, 0.3338, 0.5729], ["C", 0.1667, 0.5, 0.5586], ["C", 0.3333, 0.8333, 0.5586], ["C", 0.1667, 1.0, 0.5586], ["C", 0.3333, 0.3333, 0.5586], ["C", 0.5, 0.6667, 0.5586], ["C", 0.5, 0.1667, 0.5586], ["C", 0.6667, 0.5, 0.5586], ["C", 0.8333, 0.8333, 0.5586], ["C", 0.6667, 1.0, 0.5586], ["C", 0.8333, 0.3333, 0.5586], ["C", 0.0, 0.6667, 0.5586], ["C", 0.0, 0.1667, 0.5586], ["Si", 0.1667, 0.5, 0.515], ["Si", 0.3333, 0.8333, 0.515], ["Si", 0.1667, 1.0, 0.515], ["Si", 0.3333, 0.3333, 0.515], ["Si", 0.5, 0.6667, 0.515], ["Si", 0.5, 0.1667, 0.515], ["Si", 0.6667, 0.5, 0.515], ["Si", 0.8333, 0.8333, 0.515], ["Si", 0.6667, 1.0, 0.515], ["Si", 0.8333, 0.3333, 0.515], ["Si", 0.0, 0.6667, 0.515], ["Si", 0.0, 0.1667, 0.515], ["C", 0.1667, 0.6667, 0.5005], ["C", 0.3333, 0.0, 0.5005], ["C", 0.1667, 0.1667, 0.5005], ["C", 0.3333, 0.5, 0.5005], ["C", 0.5, 0.8333, 0.5005], ["C", 0.5, 0.3333, 0.5005], ["C", 0.6667, 0.6667, 0.5005], ["C", 0.8333, 0.0, 0.5005], ["C", 0.6667, 0.1667, 0.5005], ["C", 0.8333, 0.5, 0.5005], ["C", 0.0, 0.8333, 0.5005], ["C", 0.0, 0.3333, 0.5005], ["Si", 0.1667, 0.6667, 0.457], ["Si", 0.3333, 0.0, 0.457], ["Si", 0.1667, 0.1667, 0.457], ["Si", 0.3333, 0.5, 0.457], ["Si", 0.5, 0.8333, 0.457], ["Si", 0.5, 0.3333, 0.457], ["Si", 0.6667, 0.6667, 0.457], ["Si", 0.8333, 0.0, 0.457], ["Si", 0.6667, 0.1667, 0.457], ["Si", 0.8333, 0.5, 0.457], ["Si", 0.0, 0.8333, 0.457], ["Si", 0.0, 0.3333, 0.457], ["C", 1.0, 0.5, 0.4427], ["C", 0.1667, 0.8333, 0.4427], ["C", 0.0, 0.0, 0.4427], ["C", 0.1667, 0.3333, 0.4427], ["C", 0.3333, 0.6667, 0.4427], ["C", 0.3333, 0.1667, 0.4427], ["C", 0.5, 0.5, 0.4427], ["C", 0.6667, 0.8333, 0.4427], ["C", 0.5, 1.0, 0.4427], ["C", 0.6667, 0.3333, 0.4427], ["C", 0.8333, 0.6667, 0.4427], ["C", 0.8333, 0.1667, 0.4427], ["Si", 1.0, 0.5, 0.3991], ["Si", 0.1667, 0.8333, 0.3991], ["Si", 0.0, 0.0, 0.3991], ["Si", 0.1667, 0.3333, 0.3991], ["Si", 0.3333, 0.6667, 0.3991], ["Si", 0.3333, 0.1667, 0.3991], ["Si", 0.5, 0.5, 0.3991], ["Si", 0.6667, 0.8333, 0.3991], ["Si", 0.5, 1.0, 0.3991], ["Si", 0.6667, 0.3333, 0.3991], ["Si", 0.8333, 0.6667, 0.3991], ["Si", 0.8333, 0.1667, 0.3991], ["C", 0.1667, 0.6667, 0.3846], ["C", 0.3333, 0.0, 0.3846], ["C", 0.1667, 0.1667, 0.3846], ["C", 0.3333, 0.5, 0.3846], ["C", 0.5, 0.8333, 0.3846], ["C", 0.5, 0.3333, 0.3846], ["C", 0.6667, 0.6667, 0.3846], ["C", 0.8333, 0.0, 0.3846], ["C", 0.6667, 0.1667, 0.3846], ["C", 0.8333, 0.5, 0.3846], ["C", 0.0, 0.8333, 0.3846], ["C", 0.0, 0.3333, 0.3846], ["H", 0.1667, 0.6667, 0.3599], ["H", 0.3333, 0.0, 0.3599], ["H", 0.1667, 0.1667, 0.3599], ["H", 0.3333, 0.5, 0.3599], ["H", 0.5, 0.8333, 0.3599], ["H", 0.5, 0.3333, 0.3599], ["H", 0.6667, 0.6667, 0.3599], ["H", 0.8333, 0.0, 0.3599], ["H", 0.6667, 0.1667, 0.3599], ["H", 0.8333, 0.5, 0.3599], ["H", 0.0, 0.8333, 0.3599], ["H", 0.0, 0.3333, 0.3599], ["Si", 0.0007, 0.5015, 0.9994], ["Si", 0.1669, 0.8346, 0.9991], ["Si", 0.9899, 0.9912, 0.0009], ["Si", 0.1585, 0.3241, 0.9977], ["Si", 0.3299, 0.6648, 0.9991], ["Si", 0.337, 0.1697, 0.0006], ["Si", 0.4933, 0.4971, 0.9981], ["Si", 0.6614, 0.833, 0.9987], ["Si", 0.4986, 0.0018, 0.9992], ["Si", 0.6691, 0.3335, 0.9996], ["Si", 0.8283, 0.665, 0.0002], ["Si", 0.8305, 0.1628, 0.9995], ["C", 0.1654, 0.6673, 0.0139], ["C", 0.3331, 0.0013, 0.0143], ["C", 0.1637, 0.162, 0.0134], ["C", 0.3265, 0.4941, 0.0132], ["C", 0.4961, 0.8338, 0.0139], ["C", 0.5027, 0.3364, 0.0139], ["C", 0.6606, 0.6648, 0.0134], ["C", 0.8276, 0.9979, 0.0152], ["C", 0.666, 0.1662, 0.0139], ["C", 0.8329, 0.4994, 0.0145], ["C", 0.998, 0.8295, 0.0143], ["C", 0.9976, 0.3314, 0.013], ["Si", 0.1665, 0.6669, 0.0576], ["Si", 0.3333, 0.0, 0.0578], ["Si", 0.1662, 0.1661, 0.0575], ["Si", 0.3319, 0.4986, 0.0572], ["Si", 0.4995, 0.8337, 0.0574], ["Si", 0.5009, 0.3346, 0.0577], ["Si", 0.6651, 0.6662, 0.0573], ["Si", 0.8317, 0.9995, 0.0581], ["Si", 0.6666, 0.1664, 0.0577], ["Si", 0.8333, 0.4998, 0.0578], ["Si", 0.9999, 0.8325, 0.0579], ["Si", 1.0, 0.3331, 0.0573], ["C", 0.1667, 0.5, 0.0723], ["C", 0.3333, 0.8333, 0.0723], ["C", 0.1667, 1.0, 0.0723], ["C", 0.3333, 0.3333, 0.0723], ["C", 0.5, 0.6667, 0.0723], ["C", 0.5, 0.1667, 0.0723], ["C", 0.6667, 0.5, 0.0723], ["C", 0.8333, 0.8333, 0.0723], ["C", 0.6667, 1.0, 0.0723], ["C", 0.8333, 0.3333, 0.0723], ["C", 0.0, 0.6667, 0.0723], ["C", 0.0, 0.1667, 0.0723], ["Si", 0.1667, 0.5, 0.1159], ["Si", 0.3333, 0.8333, 0.1159], ["Si", 0.1667, 1.0, 0.1159], ["Si", 0.3333, 0.3333, 0.1159], ["Si", 0.5, 0.6667, 0.1159], ["Si", 0.5, 0.1667, 0.1159], ["Si", 0.6667, 0.5, 0.1159], ["Si", 0.8333, 0.8333, 0.1159], ["Si", 0.6667, 1.0, 0.1159], ["Si", 0.8333, 0.3333, 0.1159], ["Si", 0.0, 0.6667, 0.1159], ["Si", 0.0, 0.1667, 0.1159], ["C", 0.1667, 0.6667, 0.1305], ["C", 0.3333, 0.0, 0.1305], ["C", 0.1667, 0.1667, 0.1305], ["C", 0.3333, 0.5, 0.1305], ["C", 0.5, 0.8333, 0.1305], ["C", 0.5, 0.3333, 0.1305], ["C", 0.6667, 0.6667, 0.1305], ["C", 0.8333, 0.0, 0.1305], ["C", 0.6667, 0.1667, 0.1305], ["C", 0.8333, 0.5, 0.1305], ["C", 0.0, 0.8333, 0.1305], ["C", 0.0, 0.3333, 0.1305], ["Si", 0.1667, 0.6667, 0.1739], ["Si", 0.3333, 0.0, 0.1739], ["Si", 0.1667, 0.1667, 0.1739], ["Si", 0.3333, 0.5, 0.1739], ["Si", 0.5, 0.8333, 0.1739], ["Si", 0.5, 0.3333, 0.1739], ["Si", 0.6667, 0.6667, 0.1739], ["Si", 0.8333, 0.0, 0.1739], ["Si", 0.6667, 0.1667, 0.1739], ["Si", 0.8333, 0.5, 0.1739], ["Si", 0.0, 0.8333, 0.1739], ["Si", 0.0, 0.3333, 0.1739], ["C", 1.0, 0.5, 0.1883], ["C", 0.1667, 0.8333, 0.1883], ["C", 0.0, 0.0, 0.1883], ["C", 0.1667, 0.3333, 0.1883], ["C", 0.3333, 0.6667, 0.1883], ["C", 0.3333, 0.1667, 0.1883], ["C", 0.5, 0.5, 0.1883], ["C", 0.6667, 0.8333, 0.1883], ["C", 0.5, 1.0, 0.1883], ["C", 0.6667, 0.3333, 0.1883], ["C", 0.8333, 0.6667, 0.1883], ["C", 0.8333, 0.1667, 0.1883], ["Si", 1.0, 0.5, 0.2319], ["Si", 0.1667, 0.8333, 0.2319], ["Si", 0.0, 0.0, 0.2319], ["Si", 0.1667, 0.3333, 0.2319], ["Si", 0.3333, 0.6667, 0.2319], ["Si", 0.3333, 0.1667, 0.2319], ["Si", 0.5, 0.5, 0.2319], ["Si", 0.6667, 0.8333, 0.2319], ["Si", 0.5, 1.0, 0.2319], ["Si", 0.6667, 0.3333, 0.2319], ["Si", 0.8333, 0.6667, 0.2319], ["Si", 0.8333, 0.1667, 0.2319], ["C", 0.1667, 0.6667, 0.2464], ["C", 0.3333, 0.0, 0.2464], ["C", 0.1667, 0.1667, 0.2464], ["C", 0.3333, 0.5, 0.2464], ["C", 0.5, 0.8333, 0.2464], ["C", 0.5, 0.3333, 0.2464], ["C", 0.6667, 0.6667, 0.2464], ["C", 0.8333, 0.0, 0.2464], ["C", 0.6667, 0.1667, 0.2464], ["C", 0.8333, 0.5, 0.2464], ["C", 0.0, 0.8333, 0.2464], ["C", 0.0, 0.3333, 0.2464], ["H", 0.1667, 0.6667, 0.271], ["H", 0.3333, 0.0, 0.271], ["H", 0.1667, 0.1667, 0.271], ["H", 0.3333, 0.5, 0.271], ["H", 0.5, 0.8333, 0.271], ["H", 0.5, 0.3333, 0.271], ["H", 0.6667, 0.6667, 0.271], ["H", 0.8333, 0.0, 0.271], ["H", 0.6667, 0.1667, 0.271], ["H", 0.8333, 0.5, 0.271], ["H", 0.0, 0.8333, 0.271], ["H", 0.0, 0.3333, 0.271], ["O", 0.4984, 0.1767, 0.7219], ["Hf", 0.1768, 0.6781, 0.8025], ["Hf", 0.239, 0.4806, 0.8645], ["O", 0.6873, 0.3352, 0.9609], ["O", 0.1745, 0.3502, 0.774], ["O", 0.664, 0.8283, 0.6673], ["Hf", 0.8527, 0.5195, 0.7556], ["O", 0.2747, 0.6709, 0.8438], ["O", 0.3594, 0.2294, 0.8952], ["Zr", 0.4899, 0.6806, 0.9326], ["O", 0.5133, 0.2741, 0.8276], ["O", 0.03, 0.5097, 0.6685], ["O", 0.1861, 0.5125, 0.7207], ["O", 0.0845, 0.3142, 0.8352], ["Zr", 0.3933, 0.8874, 0.872], ["O", 0.9482, 0.9675, 0.9649], ["O", 0.8022, 0.1093, 0.9036], ["O", 0.334, 0.6621, 0.9621], ["Zr", 0.2212, 0.6983, 0.7008], ["O", 0.8745, 0.6973, 0.7758], ["Hf", 0.5247, 0.3563, 0.7006], ["O", 0.7154, 0.3517, 0.7802], ["Hf", 0.1601, 0.0727, 0.8801], ["O", 0.336, 0.3864, 0.8382], ["O", 0.4686, 0.4847, 0.9596], ["O", 0.9114, 0.6491, 0.8981], ["O", 0.0211, 0.668, 0.7197], ["O", 0.7326, 0.5491, 0.8503], ["Hf", 0.5054, 0.8652, 0.7551], ["Zr", 0.1816, 0.2238, 0.8066], ["O", 0.3348, 0.4895, 0.9054], ["O", 0.3505, 0.868, 0.7279], ["O", 0.0318, 0.0067, 0.6687], ["O", 0.4997, 0.0601, 0.9036], ["O", 0.8411, 0.8477, 0.7213], ["O", 0.1849, 0.8524, 0.9614], ["O", 0.6846, 0.0142, 0.7281], ["O", 0.5019, 0.0253, 0.961], ["O", 0.3418, 0.2013, 0.6688], ["O", 0.8263, 0.3378, 0.7208], ["Hf", 0.6295, 0.2024, 0.8124], ["Hf", 0.9938, 0.845, 0.8073], ["O", 0.3647, 0.1903, 0.9626], ["Hf", 0.9148, 0.2293, 0.8651], ["O", 0.6838, 0.8909, 0.78], ["Hf", 0.96, 0.0895, 0.9306], ["Zr", 0.1778, 0.1799, 0.6996], ["O", 0.0232, 0.6867, 0.8321], ["O", 0.3102, 0.182, 0.7779], ["O", 0.1934, 0.864, 0.7857], ["Zr", 0.3154, 0.0131, 0.9338], ["O", 0.6425, 0.6598, 0.9088], ["Hf", 0.3091, 0.3161, 0.9305], ["Hf", 0.8532, 0.5233, 0.9373], ["O", 0.9347, 0.9435, 0.8932], ["Zr", 0.0039, 0.8231, 0.6991], ["O", 0.9991, 0.5089, 0.9615], ["Hf", 0.3285, 0.0367, 0.7564], ["Hf", 0.6537, 0.1467, 0.7], ["O", 0.4995, 0.5136, 0.7825], ["Zr", 0.5434, 0.4827, 0.8254], ["O", 0.8185, 0.6534, 0.9629], ["Hf", 0.6683, 0.8777, 0.8261], ["O", 0.3383, 0.6847, 0.6671], ["O", 0.8275, 0.1546, 0.9609], ["O", 0.5205, 0.0135, 0.668], ["O", 0.4454, 0.7811, 0.8985], ["O", 0.0261, 0.5364, 0.7766], ["O", 0.6509, 0.3188, 0.6691], ["O", 0.5046, 0.0372, 0.7768], ["Zr", 0.8634, 0.003, 0.7495], ["O", 0.681, 0.5289, 0.7212], ["O", 0.7788, 0.3589, 0.9049], ["O", 0.1588, 0.821, 0.6687], ["O", 0.6439, 0.827, 0.9614], ["O", 0.166, 0.0049, 0.7223], ["O", 0.0937, 0.2312, 0.8924], ["O", 0.2295, 0.9232, 0.8885], ["O", 0.8173, 0.0768, 0.8341], ["Zr", 0.6488, 0.6934, 0.6999], ["O", 0.5255, 0.5134, 0.6689], ["O", 0.5696, 0.6783, 0.8452], ["O", 0.8365, 0.8351, 0.8332], ["O", 0.0438, 0.4581, 0.8769], ["O", 0.5315, 0.967, 0.836], ["O", 0.1393, 0.2907, 0.9594], ["O", 0.7996, 0.3147, 0.8424], ["O", 0.1556, 0.0801, 0.9283], ["O", 0.1371, 0.0404, 0.8341], ["Hf", 0.3471, 0.503, 0.7552], ["O", 0.8327, 0.1915, 0.6695], ["O", 0.502, 0.6959, 0.7279], ["Zr", 0.787, 0.7347, 0.8787], ["Zr", 0.0015, 0.3557, 0.701], ["O", 0.3498, 0.6859, 0.7776], ["O", 0.1445, 0.3151, 0.6686], ["O", 0.8368, 0.6954, 0.6687], ["Hf", 0.6803, 0.1696, 0.9296], ["Hf", 0.8963, 0.5157, 0.8627], ["O", 0.0017, 0.1741, 0.7216], ["O", 0.0019, 0.0242, 0.7818], ["O", 0.3493, 0.3563, 0.7203]]}, "structure_after_r2scan": {"lattice_angstrom": [[9.228, 5.328, 0.0], [-9.228, 5.328, 0.0], [0.0, 0.0, 43.433]], "sites_fractional": [["Si", 0.0067, 0.5038, 0.6313], ["Si", 0.1685, 0.8331, 0.6306], ["Si", 0.0057, 0.0018, 0.6312], ["Si", 0.165, 0.3323, 0.631], ["Si", 0.3374, 0.6705, 0.6303], ["Si", 0.3366, 0.1724, 0.6311], ["Si", 0.5048, 0.5033, 0.6308], ["Si", 0.6679, 0.8354, 0.6305], ["Si", 0.5036, 0.0013, 0.6312], ["Si", 0.6668, 0.3318, 0.6313], ["Si", 0.8344, 0.6712, 0.6312], ["Si", 0.8344, 0.1709, 0.6315], ["C", 0.1698, 0.669, 0.6159], ["C", 0.3352, 0.0028, 0.6179], ["C", 0.1691, 0.1687, 0.6164], ["C", 0.3348, 0.5001, 0.6177], ["C", 0.5027, 0.8359, 0.6159], ["C", 0.5032, 0.3362, 0.6165], ["C", 0.6686, 0.669, 0.616], ["C", 0.8375, 0.0037, 0.618], ["C", 0.6685, 0.1681, 0.6162], ["C", 0.8357, 0.502, 0.6186], ["C", 0.0024, 0.8345, 0.6165], ["C", 0.0011, 0.3352, 0.6165], ["Si", 0.167, 0.667, 0.5728], ["Si", 0.3335, 0.0004, 0.5735], ["Si", 0.167, 0.1669, 0.573], ["Si", 0.3335, 0.4997, 0.5734], ["Si", 0.5004, 0.8338, 0.5729], ["Si", 0.5005, 0.3337, 0.573], ["Si", 0.6668, 0.6668, 0.5728], ["Si", 0.8342, 0.0009, 0.5736], ["Si", 0.667, 0.1668, 0.573], ["Si", 0.8336, 0.5002, 0.5737], ["Si", 0.0003, 0.8334, 0.573], ["Si", 0.9999, 0.3335, 0.5731], ["C", 0.1667, 0.5, 0.5586], ["C", 0.3333, 0.8333, 0.5586], ["C", 0.1667, 1.0, 0.5586], ["C", 0.3333, 0.3333, 0.5586], ["C", 0.5, 0.6667, 0.5586], ["C", 0.5, 0.1667, 0.5586], ["C", 0.6667, 0.5, 0.5586], ["C", 0.8333, 0.8333, 0.5586], ["C", 0.6667, 1.0, 0.5586], ["C", 0.8333, 0.3333, 0.5586], ["C", 0.0, 0.6667, 0.5586], ["C", 0.0, 0.1667, 0.5586], ["Si", 0.1667, 0.5, 0.515], ["Si", 0.3333, 0.8333, 0.515], ["Si", 0.1667, 1.0, 0.515], ["Si", 0.3333, 0.3333, 0.515], ["Si", 0.5, 0.6667, 0.515], ["Si", 0.5, 0.1667, 0.515], ["Si", 0.6667, 0.5, 0.515], ["Si", 0.8333, 0.8333, 0.515], ["Si", 0.6667, 1.0, 0.515], ["Si", 0.8333, 0.3333, 0.515], ["Si", 0.0, 0.6667, 0.515], ["Si", 0.0, 0.1667, 0.515], ["C", 0.1667, 0.6667, 0.5005], ["C", 0.3333, 0.0, 0.5005], ["C", 0.1667, 0.1667, 0.5005], ["C", 0.3333, 0.5, 0.5005], ["C", 0.5, 0.8333, 0.5005], ["C", 0.5, 0.3333, 0.5005], ["C", 0.6667, 0.6667, 0.5005], ["C", 0.8333, 0.0, 0.5005], ["C", 0.6667, 0.1667, 0.5005], ["C", 0.8333, 0.5, 0.5005], ["C", 0.0, 0.8333, 0.5005], ["C", 0.0, 0.3333, 0.5005], ["Si", 0.1667, 0.6667, 0.457], ["Si", 0.3333, 0.0, 0.457], ["Si", 0.1667, 0.1667, 0.457], ["Si", 0.3333, 0.5, 0.457], ["Si", 0.5, 0.8333, 0.457], ["Si", 0.5, 0.3333, 0.457], ["Si", 0.6667, 0.6667, 0.457], ["Si", 0.8333, 0.0, 0.457], ["Si", 0.6667, 0.1667, 0.457], ["Si", 0.8333, 0.5, 0.457], ["Si", 0.0, 0.8333, 0.457], ["Si", 0.0, 0.3333, 0.457], ["C", 1.0, 0.5, 0.4427], ["C", 0.1667, 0.8333, 0.4427], ["C", 0.0, 0.0, 0.4427], ["C", 0.1667, 0.3333, 0.4427], ["C", 0.3333, 0.6667, 0.4427], ["C", 0.3333, 0.1667, 0.4427], ["C", 0.5, 0.5, 0.4427], ["C", 0.6667, 0.8333, 0.4427], ["C", 0.5, 1.0, 0.4427], ["C", 0.6667, 0.3333, 0.4427], ["C", 0.8333, 0.6667, 0.4427], ["C", 0.8333, 0.1667, 0.4427], ["Si", 1.0, 0.5, 0.3991], ["Si", 0.1667, 0.8333, 0.3991], ["Si", 0.0, 0.0, 0.3991], ["Si", 0.1667, 0.3333, 0.3991], ["Si", 0.3333, 0.6667, 0.3991], ["Si", 0.3333, 0.1667, 0.3991], ["Si", 0.5, 0.5, 0.3991], ["Si", 0.6667, 0.8333, 0.3991], ["Si", 0.5, 1.0, 0.3991], ["Si", 0.6667, 0.3333, 0.3991], ["Si", 0.8333, 0.6667, 0.3991], ["Si", 0.8333, 0.1667, 0.3991], ["C", 0.1667, 0.6667, 0.3846], ["C", 0.3333, 0.0, 0.3846], ["C", 0.1667, 0.1667, 0.3846], ["C", 0.3333, 0.5, 0.3846], ["C", 0.5, 0.8333, 0.3846], ["C", 0.5, 0.3333, 0.3846], ["C", 0.6667, 0.6667, 0.3846], ["C", 0.8333, 0.0, 0.3846], ["C", 0.6667, 0.1667, 0.3846], ["C", 0.8333, 0.5, 0.3846], ["C", 0.0, 0.8333, 0.3846], ["C", 0.0, 0.3333, 0.3846], ["H", 0.1667, 0.6667, 0.3599], ["H", 0.3333, 0.0, 0.3599], ["H", 0.1667, 0.1667, 0.3599], ["H", 0.3333, 0.5, 0.3599], ["H", 0.5, 0.8333, 0.3599], ["H", 0.5, 0.3333, 0.3599], ["H", 0.6667, 0.6667, 0.3599], ["H", 0.8333, 0.0, 0.3599], ["H", 0.6667, 0.1667, 0.3599], ["H", 0.8333, 0.5, 0.3599], ["H", 0.0, 0.8333, 0.3599], ["H", 0.0, 0.3333, 0.3599], ["Si", 0.0004, 0.5003, 0.9999], ["Si", 0.1667, 0.8334, 0.9998], ["Si", 0.9897, 0.9895, 0.0016], ["Si", 0.1583, 0.3227, 0.9982], ["Si", 0.3298, 0.6637, 0.9993], ["Si", 0.3358, 0.1675, 0.001], ["Si", 0.4926, 0.4951, 0.9984], ["Si", 0.6608, 0.8312, 0.999], ["Si", 0.4982, 0.0009, 0.9998], ["Si", 0.6687, 0.332, 0.9999], ["Si", 0.8286, 0.6634, 0.0005], ["Si", 0.8302, 0.1615, 0.0001], ["C", 0.1656, 0.6661, 0.014], ["C", 0.3326, 0.0001, 0.0148], ["C", 0.1633, 0.1606, 0.0137], ["C", 0.3262, 0.4931, 0.0133], ["C", 0.496, 0.8327, 0.014], ["C", 0.5021, 0.3347, 0.014], ["C", 0.6606, 0.6634, 0.0134], ["C", 0.8271, 0.9964, 0.0155], ["C", 0.6658, 0.1652, 0.0143], ["C", 0.8326, 0.498, 0.0148], ["C", 0.9977, 0.8281, 0.0147], ["C", 0.9975, 0.3305, 0.0133], ["Si", 0.1666, 0.6667, 0.0576], ["Si", 0.3332, 0.9998, 0.058], ["Si", 0.1661, 0.1657, 0.0576], ["Si", 0.3317, 0.4983, 0.0572], ["Si", 0.4994, 0.8335, 0.0575], ["Si", 0.501, 0.3343, 0.0577], ["Si", 0.665, 0.6659, 0.0573], ["Si", 0.8314, 0.9991, 0.0582], ["Si", 0.6666, 0.1663, 0.0578], ["Si", 0.8331, 0.4995, 0.0579], ["Si", 0.9998, 0.8321, 0.058], ["Si", 0.9999, 0.3329, 0.0574], ["C", 0.1667, 0.5, 0.0723], ["C", 0.3333, 0.8333, 0.0723], ["C", 0.1667, 1.0, 0.0723], ["C", 0.3333, 0.3333, 0.0723], ["C", 0.5, 0.6667, 0.0723], ["C", 0.5, 0.1667, 0.0723], ["C", 0.6667, 0.5, 0.0723], ["C", 0.8333, 0.8333, 0.0723], ["C", 0.6667, 1.0, 0.0723], ["C", 0.8333, 0.3333, 0.0723], ["C", 0.0, 0.6667, 0.0723], ["C", 0.0, 0.1667, 0.0723], ["Si", 0.1667, 0.5, 0.1159], ["Si", 0.3333, 0.8333, 0.1159], ["Si", 0.1667, 1.0, 0.1159], ["Si", 0.3333, 0.3333, 0.1159], ["Si", 0.5, 0.6667, 0.1159], ["Si", 0.5, 0.1667, 0.1159], ["Si", 0.6667, 0.5, 0.1159], ["Si", 0.8333, 0.8333, 0.1159], ["Si", 0.6667, 1.0, 0.1159], ["Si", 0.8333, 0.3333, 0.1159], ["Si", 0.0, 0.6667, 0.1159], ["Si", 0.0, 0.1667, 0.1159], ["C", 0.1667, 0.6667, 0.1305], ["C", 0.3333, 0.0, 0.1305], ["C", 0.1667, 0.1667, 0.1305], ["C", 0.3333, 0.5, 0.1305], ["C", 0.5, 0.8333, 0.1305], ["C", 0.5, 0.3333, 0.1305], ["C", 0.6667, 0.6667, 0.1305], ["C", 0.8333, 0.0, 0.1305], ["C", 0.6667, 0.1667, 0.1305], ["C", 0.8333, 0.5, 0.1305], ["C", 0.0, 0.8333, 0.1305], ["C", 0.0, 0.3333, 0.1305], ["Si", 0.1667, 0.6667, 0.1739], ["Si", 0.3333, 0.0, 0.1739], ["Si", 0.1667, 0.1667, 0.1739], ["Si", 0.3333, 0.5, 0.1739], ["Si", 0.5, 0.8333, 0.1739], ["Si", 0.5, 0.3333, 0.1739], ["Si", 0.6667, 0.6667, 0.1739], ["Si", 0.8333, 0.0, 0.1739], ["Si", 0.6667, 0.1667, 0.1739], ["Si", 0.8333, 0.5, 0.1739], ["Si", 0.0, 0.8333, 0.1739], ["Si", 0.0, 0.3333, 0.1739], ["C", 1.0, 0.5, 0.1883], ["C", 0.1667, 0.8333, 0.1883], ["C", 0.0, 0.0, 0.1883], ["C", 0.1667, 0.3333, 0.1883], ["C", 0.3333, 0.6667, 0.1883], ["C", 0.3333, 0.1667, 0.1883], ["C", 0.5, 0.5, 0.1883], ["C", 0.6667, 0.8333, 0.1883], ["C", 0.5, 1.0, 0.1883], ["C", 0.6667, 0.3333, 0.1883], ["C", 0.8333, 0.6667, 0.1883], ["C", 0.8333, 0.1667, 0.1883], ["Si", 1.0, 0.5, 0.2319], ["Si", 0.1667, 0.8333, 0.2319], ["Si", 0.0, 0.0, 0.2319], ["Si", 0.1667, 0.3333, 0.2319], ["Si", 0.3333, 0.6667, 0.2319], ["Si", 0.3333, 0.1667, 0.2319], ["Si", 0.5, 0.5, 0.2319], ["Si", 0.6667, 0.8333, 0.2319], ["Si", 0.5, 1.0, 0.2319], ["Si", 0.6667, 0.3333, 0.2319], ["Si", 0.8333, 0.6667, 0.2319], ["Si", 0.8333, 0.1667, 0.2319], ["C", 0.1667, 0.6667, 0.2464], ["C", 0.3333, 0.0, 0.2464], ["C", 0.1667, 0.1667, 0.2464], ["C", 0.3333, 0.5, 0.2464], ["C", 0.5, 0.8333, 0.2464], ["C", 0.5, 0.3333, 0.2464], ["C", 0.6667, 0.6667, 0.2464], ["C", 0.8333, 0.0, 0.2464], ["C", 0.6667, 0.1667, 0.2464], ["C", 0.8333, 0.5, 0.2464], ["C", 0.0, 0.8333, 0.2464], ["C", 0.0, 0.3333, 0.2464], ["H", 0.1667, 0.6667, 0.271], ["H", 0.3333, 0.0, 0.271], ["H", 0.1667, 0.1667, 0.271], ["H", 0.3333, 0.5, 0.271], ["H", 0.5, 0.8333, 0.271], ["H", 0.5, 0.3333, 0.271], ["H", 0.6667, 0.6667, 0.271], ["H", 0.8333, 0.0, 0.271], ["H", 0.6667, 0.1667, 0.271], ["H", 0.8333, 0.5, 0.271], ["H", 0.0, 0.8333, 0.271], ["H", 0.0, 0.3333, 0.271], ["O", 0.5004, 0.1736, 0.7225], ["Hf", 0.1753, 0.6716, 0.8021], ["Hf", 0.2429, 0.4767, 0.8642], ["O", 0.6884, 0.3329, 0.9613], ["O", 0.178, 0.3458, 0.7748], ["O", 0.6637, 0.8271, 0.6678], ["Hf", 0.8506, 0.5118, 0.7557], ["O", 0.2745, 0.6642, 0.843], ["O", 0.3582, 0.2162, 0.897], ["Zr", 0.4888, 0.6741, 0.9329], ["O", 0.5122, 0.2635, 0.8295], ["O", 0.0295, 0.5075, 0.6689], ["O", 0.1831, 0.5086, 0.7212], ["O", 0.086, 0.3037, 0.836], ["Zr", 0.3954, 0.883, 0.8722], ["O", 0.9476, 0.9624, 0.9658], ["O", 0.8034, 0.1038, 0.9046], ["O", 0.3355, 0.6606, 0.9622], ["Zr", 0.2206, 0.6935, 0.7004], ["O", 0.8736, 0.6893, 0.7758], ["Hf", 0.523, 0.3504, 0.7005], ["O", 0.7137, 0.3506, 0.7818], ["Hf", 0.1577, 0.0616, 0.8808], ["O", 0.3372, 0.3776, 0.8388], ["O", 0.4659, 0.4806, 0.96], ["O", 0.9126, 0.6408, 0.8977], ["O", 0.0222, 0.6661, 0.7202], ["O", 0.7287, 0.535, 0.8513], ["Hf", 0.5048, 0.8589, 0.755], ["Zr", 0.1769, 0.2129, 0.807], ["O", 0.3346, 0.4829, 0.9053], ["O", 0.349, 0.8611, 0.7281], ["O", 0.0297, 0.0026, 0.6691], ["O", 0.5016, 0.0517, 0.9042], ["O", 0.8401, 0.8402, 0.7218], ["O", 0.1857, 0.8515, 0.9622], ["O", 0.6838, 0.0108, 0.7284], ["O", 0.5013, 0.0247, 0.9617], ["O", 0.3404, 0.1968, 0.6691], ["O", 0.8256, 0.3323, 0.7214], ["Hf", 0.6265, 0.1943, 0.8128], ["Hf", 0.9936, 0.8369, 0.8071], ["O", 0.3617, 0.1852, 0.9631], ["Hf", 0.9167, 0.2203, 0.8659], ["O", 0.6846, 0.8889, 0.7803], ["Hf", 0.9594, 0.0826, 0.9316], ["Zr", 0.1756, 0.1753, 0.6994], ["O", 0.0216, 0.6788, 0.8321], ["O", 0.312, 0.1724, 0.7796], ["O", 0.1932, 0.8584, 0.7858], ["Zr", 0.3166, 0.0096, 0.9343], ["O", 0.6461, 0.6547, 0.9101], ["Hf", 0.306, 0.3095, 0.9307], ["Hf", 0.8542, 0.5195, 0.9377], ["O", 0.9343, 0.9328, 0.894], ["Zr", 0.0035, 0.8189, 0.6992], ["O", 0.9992, 0.5067, 0.962], ["Hf", 0.3283, 0.0311, 0.7564], ["Hf", 0.6524, 0.1408, 0.6998], ["O", 0.4999, 0.5087, 0.7828], ["Zr", 0.5428, 0.4726, 0.8256], ["O", 0.8204, 0.6493, 0.9632], ["Hf", 0.6683, 0.8668, 0.8263], ["O", 0.3397, 0.68, 0.6674], ["O", 0.8271, 0.1515, 0.9617], ["O", 0.5169, 0.0077, 0.6684], ["O", 0.4433, 0.7714, 0.898], ["O", 0.0207, 0.5254, 0.7776], ["O", 0.6499, 0.3145, 0.6693], ["O", 0.5017, 0.029, 0.7774], ["Zr", 0.8624, 0.9983, 0.7494], ["O", 0.6773, 0.5224, 0.7214], ["O", 0.7808, 0.3533, 0.9053], ["O", 0.1588, 0.8181, 0.6689], ["O", 0.6422, 0.8232, 0.9615], ["O", 0.1636, 0.0017, 0.7228], ["O", 0.095, 0.2235, 0.8937], ["O", 0.2299, 0.9159, 0.8894], ["O", 0.8224, 0.0578, 0.8374], ["Zr", 0.649, 0.6889, 0.6995], ["O", 0.524, 0.5089, 0.6691], ["O", 0.5688, 0.6676, 0.8459], ["O", 0.8346, 0.8192, 0.8332], ["O", 0.0453, 0.4503, 0.8765], ["O", 0.5383, 0.9632, 0.8367], ["O", 0.1389, 0.2864, 0.96], ["O", 0.7973, 0.2992, 0.8431], ["O", 0.1525, 0.072, 0.929], ["O", 0.1346, 0.0306, 0.8347], ["Hf", 0.3485, 0.4973, 0.7553], ["O", 0.8313, 0.1882, 0.6696], ["O", 0.5037, 0.69, 0.7282], ["Zr", 0.7871, 0.7248, 0.8792], ["Zr", 1.0, 0.3515, 0.701], ["O", 0.3499, 0.6799, 0.7778], ["O", 0.1438, 0.3124, 0.6689], ["O", 0.8354, 0.691, 0.669], ["Hf", 0.6817, 0.1654, 0.9301], ["Hf", 0.8949, 0.5048, 0.8627], ["O", 0.0018, 0.1718, 0.722], ["O", 0.9982, 0.0185, 0.7823], ["O", 0.3473, 0.3478, 0.7209]]}, "definitions": "The barrier for holes is the channel's valence edge less the insulator's, and that for electrons is the insulator's conduction edge less the channel's. By our own rule, the glass's valence edge passes over one filled level for every 20 anions, which in oxides usually puts it 0.2 to 0.7 eV under the highest, and with nitrogen can put it further. Its conduction edge passes over up to as many empty levels that are spread over fewer than ten atoms.", "run_times": ["r²SCAN and HSE06 on the channel's crystal (8 atoms): 8 s on 16 vCPUs (Intel Xeon).", "melt, quench and vibrations of the glass with PET-MAD, 6 runs (99 atoms): 1,323 to 3,395 s each on 4 vCPUs (AMD EPYC, Intel Xeon).", "r²SCAN relaxation of the glass in the DFT code, 6 runs (99 atoms): 97 to 280 s each on 16 vCPUs (AMD EPYC, Intel Xeon).", "levels of the glass in the DFT code, once with HSE06 and twice with dielectric-dependent PBE0, 6 runs (99 atoms): 339 to 911 s each on 16 vCPUs (AMD EPYC, Intel Xeon).", "melt and quench of the insulator on the channel with PET-MAD, 10 runs (270 atoms): 706 to 2,338 s each on 16 vCPUs (AMD EPYC, Intel Xeon).", "r²SCAN relaxation of the stack in the DFT code, 10 runs (366 atoms): 215 to 580 s each on 16 vCPUs (AMD EPYC, Intel Xeon)."]}